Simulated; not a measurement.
{"material": "amorphous SiO₂/largely crystalline HfO₂ with an oxide layer of 75% B and 25% Ce", "family": "dipole layers between amorphous silica and largely crystalline hafnia", "design": {"dopant": "B", "codopant": "Ce", "share": 25}, "added_cations_1e14_per_cm2": {"B": 5.44, "Ce": 1.81}, "method": "Learned potentials made this structure. NEP89 quenched the two films, and PET-MAD relaxed them, and then, with every mass set to 25 u, melted the middle of the stack at 5000 K, held it at 3200 K for 4.5 ps, cooled it to 1400 K in 9 ps and then to 100 K, and relaxed it. r²SCAN at 500 eV (PAW, Γ point, dipole correction) then relaxed it for up to 12 steps, towards 0.12 eV/Å. Atoms tagged 0 stayed where the potentials put them, and those tagged 2 moved as one body. The undoped stacks' and crystalline oxides' values were calculated beforehand in the DFT code, with the same PAW files. A threshold shift is the vacuum step of a blank, which is the same stack with a layer of HfO₂, less this stack's.", "check_against_measurements": "This method missed its check: for six elements, differences between mean shifts were 0.32 V off, where 0.25 was allowed and predicting no change gives 0.44. That supports a large change's direction, and not its size. The other quantities are unchecked. No measured shift was compared for B. No measured shift was compared for Ce.", "limits": "There is no silicon channel, gate metal or fixed charge, and the layer was put at the interface by hand. The potentials have no explicit long-range electrostatics. PET-MAD's energies favour large dipoles more than r²SCAN's do, so it probably exaggerates differences between layers. The slab's free faces can set its gap. The melt's height is fixed by an assumed volume for each oxide, which the added thickness mostly repeats.", "note": "This is one small glass. Its step scatters from glass to glass by 0.6 to 1.2 V, depending on the layer, so only the mean of many is a prediction. A state's shares are as the DFT code divides it among the atoms, and another division would give other shares.", "zero_of_the_shifts": "The blank only adds HfO₂ to HfO₂, which should shift nothing, yet its vacuum step lies 0.26 ± 0.05 V from that of the stack with no layer, for an unknown cause. So the zero of these shifts is unsure by about that much, and those from the blank were mostly more negative than the measured ones.", "threshold_shift_of_all_cells_V": {"mean": -0.508, "standard_error": 0.073, "cells": 122, "mean_from_the_stack_with_no_layer": -0.241}, "r2SCAN": {"vacuum_step_hafnia_less_silica_eV": -1.702, "slab_gap_eV": 1.469, "highest_filled_state_shares": {"Si": 0.0, "O": 0.95, "Hf": 0.05, "B": 0.0, "Ce": 0.0}, "lowest_empty_state_shares": {"Si": 0.0, "O": 0.04, "Hf": 0.0, "B": 0.0, "Ce": 0.96}, "threshold_shift_V": 0.102, "largest_force_left_eV_per_angstrom": 0.039, "dopants": {"B": {"effective_coordination_number": 2.96, "oxygen_bond_angstrom": 1.369, "share_of_its_oxygens_on_Si": 0.18, "share_of_its_oxygens_on_Hf": 0.71}, "Ce": {"effective_coordination_number": 5.26, "oxygen_bond_angstrom": 2.233, "share_of_its_oxygens_on_Si": 0.25, "share_of_its_oxygens_on_Hf": 0.75}}, "Si_O_Si_bridges": 42, "oxygens_on_one_Si": 12, "O_O_bonds": 0}, "structure_from_the_learned_potentials": {"cell_angstrom": [10.5, 10.5, 29.0], "elements": "Si Si Si Si O Si O O O O O O O O Si O Si O O O O Si Si O Si O Si Si O Si O Si O O Si O O Si Si O Si O O O Si O Si O O O O O O O O Si O O O Si O O O O O O Si O O O Si O O O O Hf Hf Hf O O Hf O Hf O Hf O O Hf O O Hf Hf O O Hf Hf O O Hf Hf O O O O Hf O O Hf O Hf O O Hf O O O O O O O Hf O O O O Hf Hf O O O O O Hf Hf O O O O O O O O Hf Hf O O O B Ce Ce B O O O O O O B B B O B O O O", "tags": "101101010100101010011001100100000010100100011100110111110010110101011110122222222111122111122121111111221112212121212212111211212211122212122222111111111111111111111", "positions_angstrom": [[4.177, 7.349, 14.376], [0.029, 0.477, 6.33], [3.719, 2.018, 11.705], [1.301, 1.066, 9.967], [0.359, 4.674, 5.691], [9.251, 2.628, 11.215], [9.82, 3.483, 7.713], [8.176, 1.86, 12.136], [0.684, 6.24, 7.9], [7.553, 8.093, 10.782], [0.181, 1.954, 5.678], [3.672, 9.9, 7.982], [10.006, 7.65, 10.089], [10.15, 7.222, 5.702], [4.395, 3.996, 9.589], [7.643, 7.976, 5.78], [10.264, 6.268, 9.245], [6.54, 6.491, 7.578], [8.519, 3.264, 5.41], [5.925, 10.171, 9.666], [1.83, 8.897, 12.64], [5.299, 6.483, 8.59], [2.772, 0.63, 7.381], [2.017, 5.177, 12.539], [7.182, 9.67, 10.613], [7.267, 3.893, 7.632], [9.726, 9.904, 8.851], [2.082, 5.534, 10.951], [4.418, 3.445, 8.081], [9.18, 8.419, 6.206], [9.658, 9.838, 5.53], [4.358, 3.107, 6.511], [4.987, 6.878, 5.499], [2.139, 1.494, 8.609], [8.97, 4.951, 12.845], [1.559, 10.446, 6.538], [4.23, 8.068, 12.922], [0.732, 6.16, 6.27], [6.57, 6.749, 5.989], [5.077, 7.908, 9.231], [3.713, 6.039, 6.162], [9.44, 8.628, 7.825], [3.912, 6.239, 7.766], [4.685, 2.778, 10.608], [4.522, 9.408, 9.326], [2.698, 7.026, 10.932], [8.556, 4.02, 8.587], [9.779, 0.637, 7.774], [6.921, 10.08, 12.136], [7.512, 4.4, 13.234], [2.232, 6.563, 5.769], [0.036, 1.924, 10.517], [5.424, 5.266, 9.665], [9.637, 8.309, 12.712], [8.389, 3.248, 9.977], [8.987, 7.614, 11.397], [7.074, 5.351, 5.339], [8.817, 5.601, 8.91], [9.61, 5.661, 14.187], [9.993, 3.36, 6.101], [0.612, 5.408, 10.323], [2.431, 1.246, 11.107], [3.708, 4.437, 5.814], [0.668, 10.08, 9.639], [3.584, 1.677, 6.422], [7.624, 9.406, 16.348], [7.146, 3.866, 6.008], [2.943, 4.517, 10.059], [3.583, 9.411, 10.645], [8.52, 10.25, 9.871], [3.097, 8.364, 11.772], [5.812, 2.971, 5.777], [0.609, 2.433, 19.892], [0.73, 6.609, 23.608], [7.733, 6.608, 23.601], [4.232, 10.49, 22.13], [5.982, 2.654, 23.231], [7.732, 10.492, 22.132], [5.982, 4.125, 21.838], [9.484, 6.653, 21.645], [9.481, 2.654, 23.238], [6.654, 0.722, 15.14], [6.777, 7.71, 16.818], [7.7, 2.628, 19.734], [6.562, 1.228, 13.102], [5.983, 6.652, 21.645], [9.483, 4.125, 21.847], [6.239, 4.618, 14.635], [0.227, 8.195, 19.147], [4.723, 1.031, 12.443], [6.014, 6.772, 19.55], [7.733, 5.24, 22.128], [7.728, 3.802, 23.658], [0.554, 5.326, 19.974], [0.732, 5.242, 22.134], [5.317, 2.124, 16.209], [4.03, 3.887, 16.174], [5.233, 8.201, 18.216], [0.651, 3.948, 18.507], [2.385, 1.381, 19.461], [5.406, 2.892, 18.274], [6.505, 0.748, 17.431], [2.479, 1.405, 21.648], [2.481, 9.378, 21.847], [9.362, 1.444, 19.564], [9.687, 7.495, 15.645], [2.402, 9.142, 18.734], [0.73, 10.492, 22.134], [5.984, 1.402, 21.648], [3.954, 4.656, 18.195], [2.478, 6.656, 21.65], [9.556, 2.669, 17.952], [4.232, 5.24, 22.129], [3.125, 6.409, 17.714], [4.234, 6.607, 23.604], [3.777, 0.892, 16.285], [9.481, 9.376, 21.842], [4.233, 3.8, 23.656], [4.258, 0.594, 19.902], [5.983, 9.374, 21.841], [6.114, 1.3, 19.477], [7.763, 0.124, 19.955], [2.686, 7.384, 15.062], [0.731, 1.359, 23.609], [9.578, 5.306, 17.959], [9.532, 6.674, 19.472], [2.482, 2.654, 23.234], [2.764, 3.322, 19.095], [7.73, 9.05, 23.658], [0.729, 9.052, 23.659], [0.733, 10.414, 19.878], [1.848, 4.27, 16.922], [3.374, 8.205, 17.15], [2.481, 7.904, 23.235], [4.233, 9.049, 23.658], [0.732, 3.802, 23.661], [7.691, 5.528, 20.011], [7.732, 1.359, 23.607], [5.961, 5.68, 17.777], [4.231, 1.358, 23.603], [2.482, 4.126, 21.845], [9.481, 1.405, 21.651], [5.982, 7.902, 23.231], [9.481, 7.903, 23.231], [6.973, 3.523, 16.191], [5.018, 8.061, 15.638], [4.814, 5.888, 14.194], [8.982, 6.472, 15.12], [7.702, 4.102, 18.084], [0.694, 8.348, 14.289], [6.994, 0.075, 16.309], [2.119, 9.695, 16.111], [8.734, 6.061, 11.73], [7.786, 7.554, 18.566], [7.628, 6.272, 15.491], [1.81, 1.123, 17.552], [4.528, 5.454, 19.968], [2.463, 4.127, 13.287], [1.144, 9.18, 19.23], [2.513, 0.422, 16.609], [5.534, 2.799, 14.249], [2.659, 4.081, 15.851], [2.158, 4.157, 14.615], [3.126, 3.088, 12.762], [9.866, 3.76, 12.238]]}, "structure_after_r2SCAN": {"cell_angstrom": [10.5, 10.5, 29.0], "elements": "Si Si Si Si O Si O O O O O O O O Si O Si O O O O Si Si O Si O Si Si O Si O Si O O Si O O Si Si O Si O O O Si O Si O O O O O O O O Si O O O Si O O O O O O Si O O O Si O O O O Hf Hf Hf O O Hf O Hf O Hf O O Hf O O Hf Hf O O Hf Hf O O Hf Hf O O O O Hf O O Hf O Hf O O Hf O O O O O O O Hf O O O O Hf Hf O O O O O Hf Hf O O O O O O O O Hf Hf O O O B Ce Ce B O O O O O O B B B O B O O O", "tags": "101101010100101010011001100100000010100100011100110111110010110101011110122222222111122111122121111111221112212121212212111211212211122212122222111111111111111111111", "positions_angstrom": [[4.019, 7.22, 14.259], [0.029, 0.477, 6.33], [3.696, 1.976, 11.658], [1.284, 1.049, 9.944], [0.359, 4.674, 5.691], [9.225, 2.58, 11.182], [9.82, 3.483, 7.713], [8.164, 1.778, 12.088], [0.684, 6.24, 7.9], [7.534, 8.03, 10.688], [0.181, 1.954, 5.678], [3.672, 9.9, 7.982], [10.035, 7.619, 10.092], [10.15, 7.222, 5.702], [4.409, 3.992, 9.582], [7.643, 7.976, 5.78], [10.268, 6.242, 9.232], [6.54, 6.491, 7.578], [8.519, 3.264, 5.41], [5.912, 10.156, 9.64], [1.735, 8.87, 12.565], [5.299, 6.483, 8.59], [2.772, 0.63, 7.381], [1.989, 5.14, 12.468], [7.165, 9.613, 10.562], [7.267, 3.893, 7.632], [9.726, 9.904, 8.851], [2.052, 5.5, 10.884], [4.418, 3.445, 8.081], [9.18, 8.419, 6.206], [9.658, 9.838, 5.53], [4.358, 3.107, 6.511], [4.987, 6.878, 5.499], [2.139, 1.494, 8.609], [8.914, 4.888, 12.786], [1.559, 10.446, 6.538], [4.12, 7.979, 12.834], [0.732, 6.16, 6.27], [6.57, 6.749, 5.989], [5.063, 7.893, 9.256], [3.713, 6.039, 6.162], [9.44, 8.628, 7.825], [3.912, 6.239, 7.766], [4.685, 2.765, 10.601], [4.506, 9.392, 9.316], [2.593, 7.016, 10.84], [8.556, 4.02, 8.587], [9.779, 0.637, 7.774], [6.897, 9.98, 12.097], [7.423, 4.359, 13.078], [2.232, 6.563, 5.769], [0.012, 1.899, 10.48], [5.433, 5.263, 9.666], [9.53, 8.289, 12.67], [8.366, 3.238, 9.97], [8.955, 7.569, 11.334], [7.074, 5.351, 5.339], [8.817, 5.601, 8.91], [9.506, 5.555, 14.162], [9.993, 3.36, 6.101], [0.581, 5.317, 10.278], [2.395, 1.213, 11.092], [3.708, 4.437, 5.814], [0.664, 10.058, 9.634], [3.584, 1.677, 6.422], [7.407, 9.269, 16.22], [7.146, 3.866, 6.008], [2.948, 4.503, 10.02], [3.533, 9.397, 10.608], [8.514, 10.223, 9.869], [2.999, 8.337, 11.695], [5.812, 2.971, 5.777], [0.351, 2.255, 19.72], [0.474, 6.408, 23.43], [7.477, 6.408, 23.422], [3.977, 10.289, 21.952], [5.726, 2.454, 23.052], [7.476, 10.291, 21.954], [5.726, 3.924, 21.66], [9.229, 6.453, 21.467], [9.226, 2.453, 23.059], [6.509, 0.612, 14.997], [6.575, 7.566, 16.685], [7.447, 2.451, 19.577], [6.513, 1.151, 12.996], [5.728, 6.452, 21.467], [9.227, 3.925, 21.668], [6.135, 4.528, 14.466], [-0.051, 8.033, 18.967], [4.678, 0.93, 12.344], [5.759, 6.579, 19.386], [7.477, 5.039, 21.949], [7.472, 3.601, 23.48], [0.303, 5.143, 19.803], [0.477, 5.041, 21.955], [5.107, 2.008, 16.012], [3.778, 3.713, 15.996], [5.005, 8.034, 18.084], [0.399, 3.768, 18.34], [2.141, 1.202, 19.293], [5.163, 2.741, 18.094], [6.252, 0.606, 17.268], [2.223, 1.205, 21.47], [2.225, 9.177, 21.668], [9.106, 1.263, 19.392], [9.556, 7.428, 15.568], [2.13, 8.958, 18.547], [0.474, 10.291, 21.955], [5.728, 1.202, 21.469], [3.712, 4.459, 18.032], [2.223, 6.456, 21.471], [9.291, 2.502, 17.789], [3.976, 5.04, 21.951], [2.905, 6.235, 17.554], [3.978, 6.406, 23.425], [3.57, 0.77, 16.049], [9.225, 9.176, 21.663], [3.977, 3.599, 23.478], [4.006, 0.417, 19.715], [5.727, 9.174, 21.663], [5.859, 1.135, 19.302], [7.5, -0.055, 19.77], [2.518, 7.236, 14.921], [0.476, 1.159, 23.43], [9.337, 5.144, 17.786], [9.29, 6.494, 19.307], [2.226, 2.453, 23.055], [2.512, 3.141, 18.942], [7.475, 8.85, 23.48], [0.473, 8.851, 23.481], [0.479, 10.24, 19.693], [1.609, 4.098, 16.777], [3.165, 8.027, 17.019], [2.225, 7.704, 23.056], [3.977, 8.848, 23.479], [0.476, 3.602, 23.482], [7.445, 5.341, 19.836], [7.476, 1.159, 23.429], [5.718, 5.513, 17.599], [3.976, 1.157, 23.424], [2.226, 3.926, 21.666], [9.226, 1.204, 21.473], [5.727, 7.702, 23.052], [9.225, 7.703, 23.053], [6.762, 3.405, 16.035], [4.834, 7.935, 15.523], [4.66, 5.761, 14.091], [8.865, 6.384, 15.062], [7.465, 3.939, 17.938], [0.58, 8.305, 14.206], [6.782, -0.059, 16.167], [1.923, 9.55, 15.916], [8.751, 6.019, 11.686], [7.546, 7.381, 18.432], [7.501, 6.162, 15.396], [1.624, 0.959, 17.365], [4.287, 5.248, 19.797], [2.343, 4.04, 13.189], [0.873, 9.01, 19.044], [2.327, 0.281, 16.409], [5.43, 2.724, 14.072], [2.41, 3.911, 15.699], [1.885, 3.994, 14.475], [3.086, 3.039, 12.706], [9.832, 3.693, 12.23]]}, "run_times": ["melt and quench of 2 cells with the learned potential PET-MAD, 64 runs (165 atoms): 2,127 to 4,550 s each on 4 vCPUs (AMD EPYC, Intel Xeon).", "r²SCAN relaxation, 126 runs (165 atoms): 375 to 9,217 s each on 16 vCPUs (AMD EPYC, Intel Xeon).", "HSE06 single point, 3 runs (165 atoms): 893 to 955 s each on 16 vCPUs (Intel Xeon).", "r²SCAN relaxation, with no result as it passed its time limit: 21,604 s on 16 vCPUs (Intel Xeon)."]}